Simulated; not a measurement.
{"conductor": "Zr (hcp)", "boundary": "(30-34)[1-210] symmetric tilt boundary", "disorientation_deg": 72, "series": ["The resistance of grain boundaries in Zr (hcp): symmetric tilt about [1-210]", "The resistance of grain boundaries in Zr (hcp): twins by 180° about the boundary's normal", "The resistance of the (30-34)[1-210] symmetric tilt boundary in hcp conductors"], "method": "Landauer transmission at zero bias between two semi-infinite perfect crystals, from plane-wave PAW DFT in our DFT code, in r²SCAN, PBEsol and LAK (the meta-GGA of Lebeda, Aschebrock and Kümmel), all on one structure. The junction's potential comes from a slab of 154 atoms, with about 15 Å or more of each crystal, k-points that span 38 Å or more, a Gaussian smearing of 0.1 eV and no search for lower electronic states. Each crystal's potential comes from a bulk run of its own. The plane waves fade out smoothly around 300 eV in r²SCAN, 300 eV in PBEsol and 570 eV in LAK. The conductance per area, G, is averaged over the electrons' energies at 300 K, with the atoms at rest, and is summed over 351 inequivalent k-points in r²SCAN, which the program refined. With G₁ and G₂ the perfect crystals' ballistic conductances, the specific resistance is 1/G − (1/G₁ + 1/G₂)/2, a formula that takes the arriving electrons' directions to be randomised. 1 fΩ m² is 10⁻¹⁵ Ω m². In r²SCAN, PBEsol and LAK we left out the program's second self-consistent run, at 300 K and on refined k-points.", "structure_found_by": "The clean boundary is flat, ordered and at 0 K. 2,963 trials on interatomic potentials, ranked by the learned potential PET-MAD, proposed its forms. r²SCAN relaxed the best in a periodic bicrystal, whose boundaries are about 16 Å apart, and this is the lowest that ended soundly, or the simplest that ties with it. It was then set between two perfect crystals at r²SCAN's lattice, which were held at the offset of that bicrystal's grains, and r²SCAN relaxed the 28 Å between them again, in a slab with about 7 Å or more of each.", "tests": "On 15 ordered grain boundaries in 11 conductors, 25 Å of each crystal in the slab changed the resistance by at most 0.5%. Relaxing a region about 10 Å thicker around each of those boundaries changed its resistance by at most 2%. As a second code, SIESTA with TBtrans repeated 200 of our smaller ordered boundaries in PBEsol, on the same structures and by the same formula. Of those, 95 had a guest, and 183 were drawn at random. It gave no result on 2 more. Our DFT code's whole resistance differed from SIESTA's by a median 1.3%, and by at most 20%.", "lab_check": "This method missed its lab check. As a share of what measured polycrystals show for each boundary crossed, which is itself uncertain by up to twofold, the median resistance of clean coincidence boundaries was about 90% in Al, 20% in Cu and 20% in Ni. Against less certain measurements it was about 50% in Au and 80% in Mo. Aluminium's coherent twin resisted 9 times as much as in its one measurement, in each of two programs. Earlier studies by this method missed too, as real boundaries in bulk metals resisted more than the calculated ones.", "results": {"r²SCAN": {"specific_resistance_fOhm_m2": 3.01, "conductance_per_fOhm_m2": 0.203, "perfect_crystal's_ballistic_conductance_per_fOhm_m2": 0.523, "percent_of_channels_reflected": 61.2, "program's_estimate_of_the_k_sum's_error_in_the_conductance_percent": 0.7}, "PBEsol": {"specific_resistance_fOhm_m2": 2.84, "conductance_per_fOhm_m2": 0.2156, "perfect_crystal's_ballistic_conductance_per_fOhm_m2": 0.557, "percent_of_channels_reflected": 61.3, "program's_estimate_of_the_k_sum's_error_in_the_conductance_percent": 0.8}, "LAK": {"specific_resistance_fOhm_m2": 3.21, "conductance_per_fOhm_m2": 0.1924, "perfect_crystal's_ballistic_conductance_per_fOhm_m2": 0.503, "percent_of_channels_reflected": 61.8, "program's_estimate_of_the_k_sum's_error_in_the_conductance_percent": 0.7}}, "range_across_methods_as_percent_of_their_mean": 12.2, "resistivity_that_one_such_boundary_across_a_line_every_10_nm_would_add_uOhm_cm": {"r²SCAN": 30.1, "PBEsol": 28.4, "LAK": 32.1}, "copper_calculated_likewise": {"boundary": "Σ5 (210)[001] symmetric tilt boundary", "specific_resistance_fOhm_m2": {"r²SCAN": 0.142, "PBEsol": 0.14, "LAK": 0.146}, "this_boundary's_over_that": {"r²SCAN": 21, "PBEsol": 20, "LAK": 22}}, "the_boundary": {"about": "In r²SCAN, for the clean boundary in the periodic bicrystal. A bond joins atoms within 3.9 Å. An atom is disturbed if its neighbours lie, as a root mean square, over a tenth of the shortest bond from their places in either grain. The grains are distorted even in their middles, so the bicrystal's two boundaries interact. ", "lattice_constants_A": [3.245, 3.245, 5.154], "energy_J_m2": 0.566, "excess_volume_A3_per_A2": 0.06, "repeat's_area_A2": 62.0, "the_boundary's_plane_is": "no mirror or glide plane", "disturbed_atoms_per_nm2": 17.7, "net_bonds_missing_per_nm2": 0.0, "shortest_distances_A": {"bicrystal": {"Zr–Zr": 2.83}, "bulk": {"Zr–Zr": 3.19}}}, "its_electrons": {"method": "r²SCAN", "percent_reflected_at_0.15_eV_below_the_Fermi_level_at_it_and_0.15_eV_above": [60, 61, 63]}, "structure": {"repeat_in_the_plane_A": [[3.2451, 0.0, 0.0], [0.0, 19.1165, 0.0]], "lower_crystal": {"fills_the_heights_below_A": 1.579, "vectors_A": [[-3.2451, 0.0, 0.0], [0.0, -19.1165, 0.0], [1.6225, -5.8213, 0.7577]], "atoms_A": [["Zr", 0.0, 12.995, 8.019], ["Zr", 1.623, 15.63, 7.262]]}, "atoms_between_A": [["Zr", 0.0, 2.201, 1.939], ["Zr", 0.0, 18.13, 1.954], ["Zr", 1.623, 15.484, 2.716], ["Zr", 1.623, 12.312, 2.717], ["Zr", 0.0, 9.693, 3.488], ["Zr", 0.0, 6.517, 3.475], ["Zr", 1.623, 3.868, 4.206], ["Zr", 1.623, 0.666, 4.202], ["Zr", 0.0, 17.13, 4.97], ["Zr", 0.0, 13.942, 5.003], ["Zr", 1.623, 11.339, 5.799], ["Zr", 1.623, 8.192, 5.786], ["Zr", 0.0, 5.546, 6.47], ["Zr", 0.0, 2.336, 6.454], ["Zr", 1.623, 18.767, 7.208], ["Zr", 1.623, 15.573, 7.26], ["Zr", 0.0, 12.987, 8.095], ["Zr", 0.0, 9.838, 8.124], ["Zr", 1.623, 4.028, 8.71], ["Zr", 1.623, 7.208, 8.793], ["Zr", 0.0, 1.314, 9.398], ["Zr", 0.0, 17.218, 9.496], ["Zr", 1.623, 14.647, 10.37], ["Zr", 1.623, 11.456, 10.425], ["Zr", 0.0, 5.681, 11.028], ["Zr", 0.0, 8.803, 11.199], ["Zr", 1.623, 2.931, 11.566], ["Zr", 1.623, 18.905, 11.68], ["Zr", 0.0, 16.433, 12.624], ["Zr", 0.0, 13.147, 12.633], ["Zr", 1.623, 10.332, 13.549], ["Zr", 1.623, 7.256, 13.646], ["Zr", 0.0, 4.509, 13.696], ["Zr", 0.0, 1.36, 13.848], ["Zr", 1.623, 15.096, 14.868], ["Zr", 1.623, 18.164, 15.108], ["Zr", 0.0, 12.332, 15.397], ["Zr", 1.623, 2.975, 15.859], ["Zr", 0.0, 8.781, 16.077], ["Zr", 0.0, 5.702, 16.356], ["Zr", 1.623, 14.033, 17.554], ["Zr", 0.0, 0.819, 17.569], ["Zr", 0.0, 16.787, 17.578], ["Zr", 1.623, 10.964, 17.587], ["Zr", 1.623, 3.647, 18.587], ["Zr", 1.623, 6.981, 18.613], ["Zr", 0.0, 9.394, 19.679], ["Zr", 0.0, 12.573, 19.769], ["Zr", 1.623, 18.42, 19.974], ["Zr", 1.623, 15.33, 20.203], ["Zr", 0.0, 1.949, 20.765], ["Zr", 0.0, 5.147, 20.847], ["Zr", 1.623, 7.688, 21.796], ["Zr", 1.623, 10.937, 21.909], ["Zr", 0.0, 16.851, 22.432], ["Zr", 0.0, 13.673, 22.564], ["Zr", 1.623, 0.349, 23.087], ["Zr", 1.623, 3.477, 23.12], ["Zr", 0.0, 6.043, 24.0], ["Zr", 0.0, 9.254, 24.067], ["Zr", 1.623, 11.958, 24.82], ["Zr", 1.623, 15.181, 24.781], ["Zr", 0.0, 17.823, 25.444], ["Zr", 0.0, 1.838, 25.431], ["Zr", 1.623, 4.424, 26.245], ["Zr", 1.623, 7.612, 26.286], ["Zr", 0.0, 10.274, 27.057], ["Zr", 0.0, 13.488, 27.05], ["Zr", 1.623, 16.138, 27.77], ["Zr", 1.623, 0.19, 27.754], ["Zr", 0.0, 2.801, 28.532], ["Zr", 0.0, 5.971, 28.535], ["Zr", 1.623, 8.618, 29.299], ["Zr", 1.623, 11.81, 29.313]], "upper_crystal": {"fills_the_heights_above_A": 29.67, "vectors_A": [[3.2451, 0.0, 0.0], [0.0, 19.1165, 0.0], [-1.6225, 5.8213, 0.7577]], "atoms_A": [["Zr", 0.0, 6.122, 23.988], ["Zr", -1.623, 3.486, 23.23]]}}, "run_times": ["r²SCAN relaxation between two leads, in our DFT code (110 atoms): 391 s on 32 vCPUs (Intel Xeon).", "r²SCAN transmission in our DFT code (154 atoms): 1,045 s on 32 vCPUs (AMD EPYC).", "PBEsol transmission in our DFT code (154 atoms): 1,242 s on 32 vCPUs (AMD EPYC).", "LAK transmission in our DFT code (154 atoms): 10,062 s on 32 vCPUs (Intel Xeon)."]}